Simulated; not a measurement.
{"title": "Selective deposition: a molecule's loss from a full layer of Hthd [2,2,6,6-tetramethyl-3,5-heptanedione (enol)] on bare Ru(0001), by H₂ [hydrogen]", "notation": "A star marks what is bound to the surface. Where an atom or a bond is called the face's, it may be the layer's.", "scope": "Only a few sorts of loss were searched, and “the by-product” is whatever leaves the layer. The co-reactant has to react within the layer. Any that splits elsewhere on the metal and diffuses in is left out. No other isomer of what leaves was searched.", "series": [{"series": "Selective deposition: a molecule's loss from a layer of Hthd [2,2,6,6-tetramethyl-3,5-heptanedione (enol)] on each surface, by H₂ [hydrogen]", "what_changes": "the surface"}, {"series": "Selective deposition: a molecule's loss from a layer of each inhibitor on bare Ru(0001), by H₂ [hydrogen]", "what_changes": "the inhibitor"}, {"series": "Selective deposition: a molecule's loss from a layer of Hthd [2,2,6,6-tetramethyl-3,5-heptanedione (enol)] on bare Ru(0001), by each co-reactant", "what_changes": "the co-reactant"}], "method": {"slab": "The slab was cut from the bulk crystal, with 4 atomic layers. The lowest 2 are held at the bulk's places. Its pattern was then repeated in a wider cell. It carries a layer of C₁₁H₁₉O₂ from Hthd, held by C–Ru and O–Ru bonds (Hthd → C₁₁H₁₉O₂* + ½ H₂), with 3 in the cell, or 1.9 per nm². Learned potentials proposed that packing, and it's full by our own criterion. For each sort of loss up to three molecules were tried, from the half that the potential finds better held (or the nearest pairs, for a disulfide), and the easiest is given. A weaker one may go sooner, and the last ones later. For this record DFT relaxed all but the 50 held atoms of the slab's 196 (Ru₁₀₀C₃₃H₅₇O₆), in a periodic cell of 13.49 by 13.49 Å at 120° (1.57 nm²) that is 27.5 Å high.", "dft": "Plane-wave PAW DFT, with a cutoff of 540 eV (around which the plane waves fade out), a 2×2 mesh of k-points shifted from Γ by 0.5 and 0.5 of a step, Gaussian smearing of 0.2 eV and a dipole correction. Each gas is one molecule in a box, at the same cutoff. Structures were converged on r²SCAN+rVV10's own forces, to 0.03 eV/Å unless a doubt says otherwise, by our optimiser, in which a learned potential only chooses the next point. Each energy is then a single point with a search for lower electronic states, magnetic ones included. The values in optB88-vdW, rev-vdW-DF2 and RPBE are such single points on r²SCAN+rVV10's structures, and not those methods' own minima or saddles. RPBE has no dispersion term, so can put a state that dispersion binds, as it does a large adsorbed molecule, far too high.", "search_for_poses": "The bound state is the lowest unreacted one that the searches for reactions met, so only places near the reacting sites were tried.", "search_for_reactions": "The sorts of reaction were chosen by rule, from the molecule's groups and the face's sites. Each was searched with the potential PET-MAD (PET-MAD-S 1.6, learned from r²SCAN without spin), with D3(BJ) added, from many docked starts at a few sites of each kind, by climbing from half-made bonds and by driving them. DFT followed the likeliest paths of the likeliest sorts, going by their tops and by how firmly their products are held. A product is its own path's, and a lower one may lie at another site. A saddle has a negative curvature in DFT, and was followed down on both sides. No barrier was searched for between the gas, the bound state and a path's own start. A lower path, or another reaction altogether, may exist.", "warnings": "The optimiser's points go through the program's interface for dynamics, which can warn of a trajectory's energy whenever the search jumps to an unrelated structure. A real change of electronic state at a given structure shows against its single point, and is then listed as a doubt.", "states": "All of these are r²SCAN+rVV10's, unless a key names another method. An atom's number is its place in the cell, and a bonded neighbour is any atom within about 1.3 times the sum of the covalent radii, which at a saddle can be a mere contact. Energies count from the surface before the step, with any arriving gas far away. An imaginary wavenumber is from DFT's curvature along a direction that the optimiser's model gave, so its size is a lower limit. Where a molecule has no bound empty level, its LUMO is a state of its box. A d band's centre is taken from 10 eV below the Fermi level to 5 eV above. The dipole is the whole cell's, and is positive where its positive end is on top. Lists of vibrations hold the other atoms still, and so can give a smaller imaginary one. Positions are those of the molecule and the atoms that hold it, with the vacuum along +z."}, "known_errors": ["This method's transition states missed our check against measurements: r²SCAN+rVV10 put 18 of 19, mostly of small molecules on silicon and metals, lower against the gas than experiments do, and was off by 0.38 eV on average (76% of their mean size, or 3.7 decades in a rate at 250 °C), and rev-vdW-DF2 by 0.30 eV (59%). A second check judged r²SCAN+rVV10's mean errors by pass marks that we fixed beforehand. Its measurements are mostly of small molecules, and its desorptions mostly of weakly bound ones, near 200 K. The 55 free-energy barriers to desorption from metals were 22% off, mostly too high, which passes, but is no better than guessing one value for all (rev-vdW-DF2 was 30% off, mostly too low, and misses). Without Au and Ag r²SCAN+rVV10's error is 32%, which would miss. The 31 on bare oxides and graphite were 18% off, which passes (rev-vdW-DF2 was 29% off, and misses). The 20 prefactors of desorption were 1.5 decades off, mostly too high, which only just passes, but is no better than guessing one value for all. The 16 free-energy barriers to a first reaction on metals were 26% off, mostly too low, which misses (rev-vdW-DF2 was 26% off, mostly too low, and misses). The 14 free-energy barriers to a layer's decomposition on metals were 51% off, mostly too high, which misses, and is no better than guessing one value for all (rev-vdW-DF2 was 50% off, and misses). The worst was four times too high, in a perfect layer that left its fragments no free site, and 3 more layers gave no value. The 10 chances that a precursor reacts at a collision were 4.2 decades off, too high in 8, which misses, and is no better than guessing one value for all (rev-vdW-DF2 was 4.0 decades off, too high in 8, and misses). About half of those references are our estimates from the dose that saturates a face, whereas the calculation is for its best site. The 12 chances that H₂ or CH₄ reacts at a collision with a metal were 1.6 decades off, too high in 12, which passes (rev-vdW-DF2 was 1.0 decades off, too high in 10, and passes). The 43 full layers' densities were 27% off, which misses. On metals the outcome was right for 42 of 43 molecules that react on heating, and 18 of 27 that leave whole, which misses. Another 5 of its slowest cases hadn't ended. No rate was checked for a precursor of Mo, Ru or Hf, on a native oxide, or for any precursor on a layer.", "Outside the rates, energies are electronic ones, extrapolated to no smearing, with no zero-point, thermal or entropy terms and no spin–orbit coupling. They hold for this slab and coverage, and the slab's size wasn't varied for this case.", "The layer is one small, perfect patch, and its neighbours' rearranging adds noise to every energy. A molecule beside a gap, a step or an earlier loss may go much sooner. One that has made further bonds to the face or to its neighbours, which this layer leaves out, may go much later.", "These are calculated steps on ideal slabs, and no forecast of whether or where a film grows, even where the methods agree. A rule that we built on such steps called 22 of 50 published cases of selective deposition rightly (44%), where always saying “no selectivity” gets 25."], "doubts": ["Some of these results are doubtful; see the notes after them."], "binding": {"value": {"quantity": "adsorption energy, which is negative where it binds. With its sign turned it's the barrier to desorption, if none lies in the way of adsorption", "eV": {"r²SCAN+rVV10": -0.64, "optB88-vdW": -0.41, "rev-vdW-DF2": -0.48, "RPBE": -0.12}, "agreement": "The slab's 3 methods with dispersion agree on the sign, and span 0.23 eV, or 36% of r²SCAN+rVV10's value. RPBE, without dispersion, has the same sign as r²SCAN+rVV10."}, "held_by": "2 bonds between its H and the face's Ru", "shortest_distances_Å": {"its H to the face's Ru": 1.73}, "its_most_stretched_bond": "H–H, by 20%", "states": {"the surface alone": {"bonded_neighbours_Å": {"Ru80": "9 Ru at 2.55 to 2.72"}, "bader_charges_e": {"Ru80": -0.01}, "work_function_eV": 3.29, "d_band_centres_from_the_fermi_level_eV": {"Ru80": -1.69}, "dipole_e_Å": 1.6}, "the free molecule": {"bonded_neighbours_Å": {"H197": "H198 0.74", "H198": "H197 0.74"}, "bader_charges_e": {"H197": 0.0, "H198": 0.0}, "homo_lumo_gap_eV": {"r²SCAN+rVV10": 10.91}}, "the bound molecule": {"bonded_neighbours_Å": {"Ru80": "H197 1.73, H198 1.74, 9 Ru at 2.58 to 2.75", "H197": "H198 0.89, Ru80 1.73", "H198": "H197 0.89, Ru80 1.74"}, "bader_charges_e": {"Ru80": 0.02, "H197": -0.01, "H198": 0.0, "sum over the atoms from the gas": -0.01}, "work_function_eV": 3.26, "dipole_e_Å": 1.62}}, "vibrations": {"method": "r²SCAN+rVV10, harmonic, with imaginary wavenumbers written as negative", "moving_atoms": "H2", "zero_point_energy_less_the_reactants_eV": 0.12, "wavenumbers_per_cm": [2576, 1742, 895, 456, 351, 286]}, "positions_Å": "Ru80 14.82 0.80 12.35; H197 14.61 1.24 14.02; H198 14.54 0.35 14.00"}, "reactions": [{"sort": "the group's replacement by the co-reactant", "equation": "C₁₁H₁₉O₂* + H₂ → Hthd + H*", "reacting_bonds": {"where_the_path's_search_began": "at a Ru atom bonded to one O and nine Ru, for the second molecule that was tried", "bonds_to_form": ["H198–O109"], "bonds_to_break": ["H197–H198"], "pairs_that_the_search_drew_together": ["H197–Ru76"], "bonds_free_to_break_or_stay": ["O106–Ru96", "C107–Ru92", "C107–Ru97", "C108–Ru97", "O109–Ru76"]}, "outcome": "Two saddles were found on the path. The product has a lower form, which a learned potential found and DFT relaxed, and the way to it wasn't calculated.", "doubts": ["Some of these results are doubtful; see the notes after them."], "values": [{"quantity": "barrier, from the bound molecule to the highest saddle", "eV": {"r²SCAN+rVV10": 0.54, "optB88-vdW": 0.7, "rev-vdW-DF2": 0.52, "RPBE": 0.87}, "agreement": "The slab's 3 methods with dispersion span 0.18 eV, or 33% of r²SCAN+rVV10's value."}, {"quantity": "energy of the highest saddle, from the reactants apart", "eV": {"r²SCAN+rVV10": -0.11, "optB88-vdW": 0.29, "rev-vdW-DF2": 0.04, "RPBE": 0.75}, "agreement": "The slab's 3 methods with dispersion disagree on the sign, and span 0.40 eV, or 364% of r²SCAN+rVV10's value. RPBE, without dispersion, has the opposite sign to r²SCAN+rVV10."}, {"quantity": "largest rise to a saddle on the path itself, between the two states that give it in r²SCAN+rVV10", "definition": "The energy of saddle 2 less that of intermediate 2. It's the path's largest rise from a minimum to a later saddle.", "eV": {"r²SCAN+rVV10": 0.79, "optB88-vdW": 0.75, "rev-vdW-DF2": 0.74, "RPBE": 0.73}, "agreement": "The slab's 3 methods with dispersion span 0.05 eV, or 6% of r²SCAN+rVV10's value."}, {"quantity": "reaction energy with all the products on the surface, from the reactants apart", "eV": {"r²SCAN+rVV10": -0.93, "optB88-vdW": -0.55, "rev-vdW-DF2": -0.74, "RPBE": -0.07}, "agreement": "The slab's 3 methods with dispersion agree on the sign, and span 0.38 eV, or 41% of r²SCAN+rVV10's value. RPBE, without dispersion, has the same sign as r²SCAN+rVV10."}, {"quantity": "reaction energy with the by-product in the gas, from the reactants apart", "eV": {"r²SCAN+rVV10": 0.88, "optB88-vdW": 0.84, "rev-vdW-DF2": 0.47, "RPBE": -3.13}, "agreement": "The slab's 3 methods with dispersion agree on the sign, and span 0.41 eV, or 47% of r²SCAN+rVV10's value. RPBE, without dispersion, has the opposite sign to r²SCAN+rVV10."}, {"quantity": "the same, with the product in its settled form", "eV": {"r²SCAN+rVV10": 0.68, "optB88-vdW": 0.65, "rev-vdW-DF2": 0.28, "RPBE": -3.34}, "agreement": "The slab's 3 methods with dispersion agree on the sign, and span 0.40 eV, or 59% of r²SCAN+rVV10's value. RPBE, without dispersion, has the opposite sign to r²SCAN+rVV10."}, {"quantity": "desorption energy of the by-product, which includes the surface's relaxation afterwards, with no barrier searched for", "eV": {"r²SCAN+rVV10": 1.81, "optB88-vdW": 1.39, "rev-vdW-DF2": 1.21, "RPBE": -3.06}, "agreement": "The slab's 3 methods with dispersion agree on the sign, and span 0.60 eV, or 33% of r²SCAN+rVV10's value. RPBE, without dispersion, has the opposite sign to r²SCAN+rVV10."}], "notes": ["Where two minima follow each other on the path, the saddle between them wasn't located. They can differ in conformation or in bonding."], "states": [{"state": "the path's start", "is": "a minimum", "energy_eV": -0.64, "lengths_Å": {"H198–O109": 2.78, "H197–H198": 0.89, "H197–Ru76": 3.04, "O106–Ru96": 2.17, "C107–Ru92": 2.6, "C107–Ru97": 2.18, "C108–Ru97": 2.12, "O109–Ru76": 2.12}, "bonded_neighbours_Å": {"Ru76": "O109 2.12, 9 Ru at 2.58 to 2.82", "Ru92": "9 Ru at 2.58 to 2.75", "Ru96": "O106 2.17, 9 Ru at 2.55 to 2.77", "Ru97": "C108 2.12, C107 2.18, 9 Ru at 2.64 to 2.77", "O106": "C105 1.27, Ru96 2.17", "C107": "H123 1.08, C105 1.43, C108 1.54, Ru97 2.18", "C108": "O109 1.32, C107 1.54, C110 1.55, Ru97 2.12", "O109": "C108 1.32, Ru76 2.12", "H197": "H198 0.89, Ru80 1.73", "H198": "H197 0.89, Ru80 1.74"}, "bader_charges_e": {"Ru76": 0.25, "Ru92": 0.0, "Ru96": 0.21, "Ru97": 0.13, "O106": -1.18, "C107": -0.23, "C108": 0.61, "O109": -1.12, "H197": -0.01, "H198": 0.0, "sum over the atoms from the gas": -0.01}, "work_function_eV": 3.26, "dipole_e_Å": 1.62, "other_bonds_since_the_reactants": "Ru80–H197 and Ru80–H198 formed"}, {"state": "saddle 1", "is": "a saddle", "energy_eV": -0.6, "lengths_Å": {"H198–O109": 3.03, "H197–H198": 1.08, "H197–Ru76": 2.17, "O106–Ru96": 2.16, "C107–Ru92": 2.6, "C107–Ru97": 2.18, "C108–Ru97": 2.12, "O109–Ru76": 2.11}, "angles_deg": {"H197–H198–O109": 51, "Ru76–O109–H198": 70}, "imaginary_wavenumber_per_cm": 549, "bonded_neighbours_Å": {"Ru76": "O109 2.11, 9 Ru at 2.60 to 2.84", "Ru92": "9 Ru at 2.58 to 2.75", "Ru96": "O106 2.16, 9 Ru at 2.56 to 2.77", "Ru97": "C108 2.12, C107 2.18, 9 Ru at 2.64 to 2.77", "O106": "C105 1.27, Ru96 2.16", "C107": "H123 1.08, C105 1.44, C108 1.54, Ru97 2.18", "C108": "O109 1.32, C107 1.54, C110 1.55, Ru97 2.12", "O109": "C108 1.32, Ru76 2.11", "H197": "Ru80 1.69", "H198": "Ru80 1.67"}, "bader_charges_e": {"Ru76": 0.27, "Ru92": 0.0, "Ru96": 0.22, "Ru97": 0.13, "O106": -1.18, "C107": -0.23, "C108": 0.61, "O109": -1.11, "H197": -0.03, "H198": -0.1}, "work_function_eV": 3.28, "dipole_e_Å": 1.6, "other_bonds_since_the_reactants": "Ru80–H197 and Ru80–H198 formed"}, {"state": "intermediate 1", "is": "a minimum", "energy_eV": -0.8, "lengths_Å": {"H198–O109": 3.23, "H197–H198": 2.02, "H197–Ru76": 1.88, "O106–Ru96": 2.16, "C107–Ru92": 2.61, "C107–Ru97": 2.17, "C108–Ru97": 2.13, "O109–Ru76": 2.11}, "other_bonds_since_the_reactants": "Ru80–H197, Ru80–H198 and Ru85–H197 formed"}, {"state": "intermediate 2", "is": "a minimum", "energy_eV": -0.9, "lengths_Å": {"H198–O109": 3.15, "H197–H198": 2.54, "H197–Ru76": 1.88, "O106–Ru96": 2.1, "C107–Ru92": 2.45, "C107–Ru97": 2.32, "C108–Ru97": 2.17, "O109–Ru76": 2.12}, "bonded_neighbours_Å": {"Ru76": "H197 1.88, O109 2.12, 9 Ru at 2.61 to 2.87", "Ru92": "C105 2.17, C107 2.45, 9 Ru at 2.61 to 2.75", "Ru96": "H198 2.00, O106 2.10, 9 Ru at 2.57 to 2.77", "Ru97": "C108 2.17, C107 2.32, 9 Ru at 2.59 to 2.77", "O106": "C105 1.37, Ru96 2.10, Ru91 2.31", "C107": "H123 1.08, C108 1.46, C105 1.47, Ru97 2.32, Ru92 2.45", "C108": "O109 1.34, C107 1.46, C110 1.55, Ru97 2.17", "O109": "C108 1.34, Ru76 2.12", "H197": "Ru80 1.80, Ru85 1.87, Ru76 1.88", "H198": "Ru80 1.74, Ru100 1.92, Ru96 2.00"}, "bader_charges_e": {"Ru76": 0.31, "Ru92": 0.09, "Ru96": 0.3, "Ru97": 0.1, "O106": -1.08, "C107": -0.19, "C108": 0.57, "O109": -1.1, "H197": -0.22, "H198": -0.23}, "work_function_eV": 3.37, "dipole_e_Å": 1.53, "other_bonds_since_the_reactants": "Ru80–H197, Ru80–H198, Ru85–H197, Ru91–O106, Ru92–C105, Ru96–H198 and Ru100–H198 formed"}, {"state": "saddle 2", "is": "a saddle", "energy_eV": -0.11, "lengths_Å": {"H198–O109": 1.44, "H197–H198": 2.17, "H197–Ru76": 1.86, "O106–Ru96": 2.1, "C107–Ru92": 2.44, "C107–Ru97": 2.32, "C108–Ru97": 2.17, "O109–Ru76": 2.29}, "angles_deg": {"H197–H198–O109": 92, "Ru76–O109–H198": 58}, "imaginary_wavenumber_per_cm": 912, "bonded_neighbours_Å": {"Ru76": "H197 1.86, H198 1.95, O109 2.29, 9 Ru at 2.60 to 2.86", "Ru92": "C105 2.16, C107 2.44, 9 Ru at 2.61 to 2.80", "Ru96": "H198 1.76, O106 2.10, 9 Ru at 2.56 to 2.84", "Ru97": "C108 2.17, C107 2.32, 9 Ru at 2.60 to 2.84", "O106": "C105 1.38, Ru96 2.10, Ru91 2.27", "C107": "H123 1.08, C108 1.46, C105 1.47, Ru97 2.32, Ru92 2.44", "C108": "O109 1.36, C107 1.46, C110 1.55, Ru97 2.17", "O109": "C108 1.36, Ru76 2.29", "H197": "Ru85 1.83, Ru80 1.83, Ru76 1.86", "H198": "Ru96 1.76, Ru76 1.95"}, "bader_charges_e": {"Ru76": 0.26, "Ru92": 0.09, "Ru96": 0.18, "Ru97": 0.11, "O106": -1.07, "C107": -0.19, "C108": 0.51, "O109": -1.06, "H197": -0.22, "H198": 0.12}, "work_function_eV": 3.37, "dipole_e_Å": 1.53, "other_bonds_since_the_reactants": "Ru80–H197, Ru85–H197, Ru91–O106 and Ru92–C105 formed"}, {"state": "the path's end", "is": "a minimum", "energy_eV": -0.93, "lengths_Å": {"H198–O109": 1.0, "H197–H198": 2.73, "H197–Ru76": 1.85, "O106–Ru96": 2.08, "C107–Ru92": 2.48, "C107–Ru97": 2.28, "C108–Ru97": 2.12, "O109–Ru76": 2.42}, "bonded_neighbours_Å": {"Ru76": "H197 1.85, 9 Ru at 2.60 to 2.84", "Ru92": "C105 2.20, C107 2.48, 9 Ru at 2.66 to 2.75", "Ru96": "O106 2.08, 9 Ru at 2.55 to 2.81", "Ru97": "C108 2.12, C107 2.28, 9 Ru at 2.59 to 2.81", "O106": "C105 1.38, Ru96 2.08", "C107": "H123 1.08, C108 1.45, C105 1.46, Ru97 2.28, Ru92 2.48", "C108": "O109 1.43, C107 1.45, C110 1.53, Ru97 2.12", "O109": "H198 1.00, C108 1.43", "H197": "Ru80 1.81, Ru76 1.85, Ru85 1.90", "H198": "O109 1.00"}, "bader_charges_e": {"Ru76": 0.19, "Ru92": 0.08, "Ru96": 0.22, "Ru97": 0.11, "O106": -1.12, "C107": -0.18, "C108": 0.34, "O109": -1.13, "H197": -0.24, "H198": 0.63}, "work_function_eV": 3.29, "dipole_e_Å": 1.59, "other_bonds_since_the_reactants": "Ru80–H197, Ru85–H197 and Ru92–C105 formed"}, {"state": "the surface after the step", "is": "a minimum", "lengths_Å": {"H197–Ru76": 1.84}, "bonded_neighbours_Å": {"Ru76": "H197 1.84, 9 Ru at 2.55 to 2.81", "Ru92": "9 Ru at 2.58 to 2.70", "Ru96": "9 Ru at 2.56 to 2.70", "Ru97": "9 Ru at 2.57 to 2.70", "H197": "Ru80 1.81, Ru76 1.84, Ru85 2.01"}, "bader_charges_e": {"Ru76": 0.05, "Ru92": -0.09, "Ru96": -0.07, "Ru97": -0.07, "H197": -0.26}, "work_function_eV": 3.56, "dipole_e_Å": 1.38, "other_bonds_since_the_reactants": "Ru80–H197 and Ru85–H197 formed"}, {"state": "the leaving gas", "is": "a molecule of C₁₁H₂₀O₂", "lengths_Å": {"H198–O109": 1.03}, "bonded_neighbours_Å": {"O106": "C105 1.25", "C107": "H123 1.08, C108 1.37, C105 1.43", "C108": "O109 1.32, C107 1.37, C110 1.51", "O109": "H198 1.03, C108 1.32", "H198": "O109 1.03"}, "bader_charges_e": {"C107": -0.06, "C108": 0.64, "H198": 0.65}, "homo_lumo_gap_eV": {"r²SCAN+rVV10": 4.04}}, {"state": "the settled product", "bonded_neighbours_Å": {"Ru76": "H197 1.90, 9 Ru at 2.55 to 2.77", "Ru92": "9 Ru at 2.58 to 2.70", "Ru96": "H197 1.90, 9 Ru at 2.59 to 2.71", "Ru97": "9 Ru at 2.57 to 2.71", "H197": "Ru96 1.90, Ru76 1.90, Ru80 1.91"}, "bader_charges_e": {"Ru76": 0.07, "Ru92": -0.08, "Ru96": 0.01, "Ru97": -0.06, "H197": -0.3}, "work_function_eV": 3.56, "dipole_e_Å": 1.37}], "vibrations_at_its_top": {"method": "r²SCAN+rVV10, harmonic, with imaginary wavenumbers written as negative", "moving_atoms": "C11H21O3", "zero_point_energy_less_the_reactants_eV": 0.01, "wavenumbers_per_cm": [3186, 3157, 3156, 3121, 3117, 3107, 3095, 3084, 3081, 3067, 3061, 3060, 3044, 3020, 3014, 2990, 2920, 2815, 2553, 1517, 1506, 1497, 1494, 1483, 1480, 1477, 1473, 1462, 1459, 1446, 1424, 1400, 1398, 1383, 1369, 1365, 1360, 1304, 1275, 1260, 1254, 1249, 1234, 1209, 1161, 1157, 1147, 1060, 1049, 1042, 1037, 1030, 1021, 1016, 1004, 972, 969, 964, 954, 937, 933, 928, 920, 867, 845, 844, 825, 779, 728, 681, 601, 585, 565, 527, 491, 480, 475, 440, 436, 430, 419, 412, 387, 370, 356, 347, 336, 328, 302, 286, 257, 246, 228, 209, 202, 194, 179, 167, 156, 144, 138, 115, 107, 93, -917]}, "positions_Å": {"saddle 2": "Ru76 12.09 0.70 12.39; Ru77 9.41 0.77 12.30; Ru80 14.87 0.76 12.30; Ru85 13.49 3.20 12.40; Ru91 14.82 -3.86 12.35; Ru92 12.11 -3.94 12.39; Ru96 13.59 -1.57 12.32; Ru97 10.75 -1.57 12.35; C101 13.94 -5.26 15.44; C102 12.87 -4.21 15.63; C103 13.27 -3.29 16.79; C104 11.58 -4.92 16.01; C105 12.72 -3.33 14.37; O106 13.91 -2.69 14.07; C107 11.46 -2.58 14.32; C108 11.06 -1.18 14.46; O109 11.95 -0.15 14.51; C110 9.86 -0.92 15.39; C111 8.78 -1.99 15.42; C112 9.20 0.37 14.96; C113 10.39 -0.78 16.83; H114 13.63 -6.00 14.68; H115 14.09 -5.79 16.38; H116 14.89 -4.85 15.11; H117 13.35 -3.86 17.71; H118 12.54 -2.50 16.93; H119 14.23 -2.82 16.59; H120 10.82 -4.23 16.38; H121 11.77 -5.64 16.80; H122 11.17 -5.46 15.14; H123 10.66 -3.22 14.68; H124 9.12 -2.93 15.87; H125 7.92 -1.63 16.00; H126 8.39 -2.24 14.42; H127 8.40 0.66 15.65; H128 9.91 1.19 14.86; H129 8.61 0.18 14.02; H130 9.63 -0.33 17.48; H131 11.28 -0.16 16.86; H132 10.63 -1.76 17.25; H197 13.51 1.57 13.22; H198 13.01 -0.52 13.61", "the surface after the step": "Ru76 12.10 0.71 12.31; Ru80 14.83 0.75 12.30; Ru85 13.49 3.15 12.40; Ru92 12.14 -3.90 12.30; Ru96 13.48 -1.58 12.30; Ru97 10.79 -1.56 12.30; H197 13.47 1.37 13.34"}, "notes_on_the_results": {"doubts": ["One of the potential's lowest adsorbed complexes reacted as DFT relaxed it, by this step or another, so there may be a way with no barrier."]}}], "notes_on_the_results": {"doubts": ["The layer is crowded, in that its weakest molecule gains 1.6 eV less than a lone one in r²SCAN+rVV10. Any one molecule's loss can relieve that, so a fast loss may only thin the layer."]}, "run_times": ["r²SCAN+rVV10 relaxation, with the learned potential PET-MAD choosing the steps, 6 runs (165 to 198 atoms): 229 to 1,182 s each on 16 vCPUs (AMD EPYC, Intel Xeon).", "r²SCAN+rVV10 single point, with a search for lower electronic states, 12 runs (165 to 198 atoms): 1,719 to 6,756 s each on 16 vCPUs (AMD EPYC, Intel Xeon).", "r²SCAN+rVV10 relaxation of a molecule in the DFT code, with the learned potential PET-MAD choosing the steps (2 atoms): 13 s on 8 vCPUs (AMD EPYC).", "r²SCAN+rVV10 single point of a molecule in the DFT code, with a search for lower electronic states (2 atoms): 18 s on 8 vCPUs (AMD EPYC).", "search for the step's paths with the learned potential PET-MAD and D3(BJ) (198 atoms): 4,932 s on 32 vCPUs (Intel Xeon).", "r²SCAN+rVV10 search for saddles and their ends in the DFT code, with the learned potential PET-MAD choosing the steps (198 atoms): 10,246 s on 16 vCPUs (Intel Xeon).", "r²SCAN+rVV10 relaxation of a molecule in the DFT code, with the learned potential PET-MAD choosing the steps (33 atoms): 102 s on 16 vCPUs (Intel Xeon).", "r²SCAN+rVV10 single point of a molecule in the DFT code, with a search for lower electronic states (33 atoms): 42 s on 16 vCPUs (AMD EPYC).", "anneals by molecular dynamics, and relaxations with a learned potential, and not DFT (165 atoms): 44 s on one shared H100.", "rev-vdW-DF2 single point, with a search for lower electronic states, 2 runs (165 to 196 atoms): 1,145 to 1,573 s each on 16 vCPUs (AMD EPYC, Intel Xeon).", "optB88-vdW single point, with a search for lower electronic states, 2 runs (165 to 196 atoms): 1,238 to 1,543 s each on 16 vCPUs (AMD EPYC, Intel Xeon).", "RPBE single point, with a search for lower electronic states, 2 runs (165 to 196 atoms): 927 to 1,159 s each on 16 vCPUs (AMD EPYC, Intel Xeon).", "rev-vdW-DF2 single point of a molecule in the DFT code, with a search for lower electronic states (2 atoms): 10 s on 8 vCPUs (AMD EPYC).", "optB88-vdW single point of a molecule in the DFT code, with a search for lower electronic states (2 atoms): 10 s on 8 vCPUs (AMD EPYC).", "RPBE single point of a molecule in the DFT code, with a search for lower electronic states (2 atoms): 6 s on 8 vCPUs (AMD EPYC).", "rev-vdW-DF2 single point of a molecule in the DFT code, with a search for lower electronic states (33 atoms): 82 s on 16 vCPUs (Intel Xeon).", "optB88-vdW single point of a molecule in the DFT code, with a search for lower electronic states (33 atoms): 77 s on 16 vCPUs (Intel Xeon).", "RPBE single point of a molecule in the DFT code, with a search for lower electronic states (33 atoms): 26 s on 16 vCPUs (AMD EPYC).", "rev-vdW-DF2 single points on 6 structures in the DFT code, with a search for lower electronic states (198 atoms): 5,479 s on 16 vCPUs (AMD EPYC).", "optB88-vdW single points on 6 structures in the DFT code, with a search for lower electronic states (198 atoms): 6,624 s on 16 vCPUs (Intel Xeon).", "RPBE single points on 6 structures in the DFT code, with a search for lower electronic states (198 atoms): 7,152 s on 16 vCPUs (AMD EPYC).", "r²SCAN+rVV10 force constants by finite differences in the DFT code, 15 runs (33 to 198 atoms): 378 to 15,132 s each on 16 vCPUs (AMD EPYC, Intel Xeon).", "r²SCAN+rVV10 force constants by finite differences in the DFT code (2 atoms): 25 s on 8 vCPUs (AMD EPYC)."]}